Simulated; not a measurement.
{"series": "Permittivity and gap: a (hkl) superlattice of rutile TiO₂ and SnO₂, with 3 and 1 planes of cations in turn, stress-free", "what_changes": "the layers' plane", "about": "These values are gathered from the members' own records, and the series may have further members that aren't given here. A pair of members is compared in the methods that have both. The methods disagree on it if two put it in opposite orders, each by more than any stated margin, and it's otherwise too close to tell if one is within that margin. Signs are counted likewise. A percentage is null where the mean size is within the margin. Agreement between methods doesn't show that they're right.", "quantities": [{"quantity": "1000 over the static permittivity normal to the layers", "methods_and_checks": ["DFT in VASP at 0 K, in small ordered cells, from structures that the learned potential PET-MAD proposed. Each functional has its own relaxations. A ferroelectric cell's permittivity is that of one frozen domain. So a dopant or strain that makes it more polar can lower it here, and yet raise it at room temperature, by bringing the Curie point nearer. No such permittivity has a check against measurements. Of the checks against measurements that bear on such cells, r²SCAN+rVV10 passed 1 and missed 2, as the members' records say. None was of a superlattice. Undoped rutile TiO₂ is much too soft here. Its permittivity in r²SCAN+rVV10 is about 270 along a and 440 along c, against a measured 90 and 167 at room temperature, and 115 and 251 at 4 K (Samara and Peercy). So it probably turns polar too readily with strain or dopants. In PBEsol even the stress-free crystal distorts, by its vibration at (½, ½, ¼), which the real one doesn't."], "members": [{"r²SCAN+rVV10": 6.0, "PBEsol": 5.3, "LDA": 6.8}, {"note": "By formal charges, its ions' shifts give a polarisation in µC/cm² of 7.2 in r²SCAN+rVV10, 15.7 in PBEsol and 0 in the LDA. Its own record lists a doubt.", "r²SCAN+rVV10": 24.7, "PBEsol": 24.9, "LDA": 24.5}, {"note": "By formal charges, its ions' shifts give a polarisation in µC/cm² of 0.7 in r²SCAN+rVV10, 3.6 in PBEsol and 0 in the LDA. Its own record lists a doubt.", "r²SCAN+rVV10": 22.3, "PBEsol": 22.8, "LDA": 23.7}, {"note": "By formal charges, its ions' shifts give a polarisation in µC/cm² of 6 in r²SCAN+rVV10, 7.2 in PBEsol and 5.7 in the LDA. Its own record lists a doubt.", "r²SCAN+rVV10": 22.8, "PBEsol": 21.0, "LDA": 22.1}]}, {"quantity": "1000 over the mean static permittivity", "methods_and_checks": ["DFT in VASP at 0 K, in small ordered cells, from structures that the learned potential PET-MAD proposed. Each functional has its own relaxations. A ferroelectric cell's permittivity is that of one frozen domain. So a dopant or strain that makes it more polar can lower it here, and yet raise it at room temperature, by bringing the Curie point nearer. No such permittivity has a check against measurements. Of the checks against measurements that bear on such cells, r²SCAN+rVV10 passed 1 and missed 2, as the members' records say. None was of a superlattice. Undoped rutile TiO₂ is much too soft here. Its permittivity in r²SCAN+rVV10 is about 270 along a and 440 along c, against a measured 90 and 167 at room temperature, and 115 and 251 at 4 K (Samara and Peercy). So it probably turns polar too readily with strain or dopants. In PBEsol even the stress-free crystal distorts, by its vibration at (½, ½, ¼), which the real one doesn't."], "members": [{"r²SCAN+rVV10": 7.4, "PBEsol": 6.6, "LDA": 7.4}, {"note": "By formal charges, its ions' shifts give a polarisation in µC/cm² of 7.2 in r²SCAN+rVV10, 15.7 in PBEsol and 0 in the LDA. Its own record lists a doubt.", "r²SCAN+rVV10": 4.4, "PBEsol": 13.2, "LDA": 1.4}, {"note": "By formal charges, its ions' shifts give a polarisation in µC/cm² of 0.7 in r²SCAN+rVV10, 3.6 in PBEsol and 0 in the LDA. Its own record lists a doubt.", "r²SCAN+rVV10": 3.8, "PBEsol": 15.4, "LDA": 11.0}, {"note": "By formal charges, its ions' shifts give a polarisation in µC/cm² of 6 in r²SCAN+rVV10, 7.2 in PBEsol and 5.7 in the LDA. Its own record lists a doubt.", "r²SCAN+rVV10": 4.6, "PBEsol": 7.2, "LDA": 4.5}]}, {"quantity": "the permittivity between fields of ±1 MV/cm normal to the layers", "methods_and_checks": ["DFT in VASP at 0 K, in small ordered cells, from structures that the learned potential PET-MAD proposed. Each functional has its own relaxations. Of the checks against measurements that bear on such cells, r²SCAN+rVV10 passed none and missed 1, as the members' records say. None was of a superlattice."], "members": [{"r²SCAN+rVV10": 146.0, "PBEsol": 160.0, "LDA": 137.0}, {"note": "Its own record lists a doubt.", "r²SCAN+rVV10": 40.6, "PBEsol": 40.1, "LDA": 40.7}, {"note": "Its own record lists a doubt.", "r²SCAN+rVV10": 43.5, "PBEsol": 43.8, "LDA": 42.1}, {"note": "Its own record lists a doubt.", "r²SCAN+rVV10": 43.6, "PBEsol": 47.5, "LDA": 45.0}]}, {"quantity": "the gap, in eV", "methods_and_checks": ["DFT in VASP at 0 K, in small ordered cells, from structures that the learned potential PET-MAD proposed. Each functional has its own relaxations, but for the hybrids and any G₀W₀, which are on the r²SCAN+rVV10 structures. Of the checks against measurements that bear on such cells, HSE06 passed 1 and missed none, as the members' records say. None was of a superlattice."], "members": [{"r²SCAN+rVV10": 2.28, "PBEsol": 1.84, "LDA": 1.77, "HSE06": 3.51, "dielectric-dependent hybrid": 3.3}, {"note": "Its own record lists a doubt.", "r²SCAN+rVV10": 2.3, "PBEsol": 2.05, "LDA": 1.86, "HSE06": 3.52, "dielectric-dependent hybrid": 3.3}, {"note": "Its own record lists a doubt.", "r²SCAN+rVV10": 2.38, "PBEsol": 2.09, "LDA": 1.99, "HSE06": 3.6, "dielectric-dependent hybrid": 3.41}, {"note": "Its own record lists a doubt.", "r²SCAN+rVV10": 2.42, "PBEsol": 2.03, "LDA": 1.98, "HSE06": 3.63, "dielectric-dependent hybrid": 3.46}]}]}